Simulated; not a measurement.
{"formula": "Ba2MgC6O6N6", "space_group": "R-3", "property": "phonon spectrum", "method": {"name": "harmonic phonons by finite displacements in r²SCAN", "program": "The DFT code for the forces and phonopy 4.13 for the interpolation, with our own scripts for the force constants and sums", "known_error": "In our tests of r²SCAN on insulators without moments, the highest optical frequency at Γ, without any longitudinal shift, was typically 1.3% from the measured one (91 crystals) and the entropy at 298 K 1.2% (62), with nine in ten within about 6 and 4%, but one soft polar mode was 30% too low."}, "notes": ["The force constants are from frozen waves at 4 distinct wavevectors, on a superlattice that is at least 13 Å across.", "The LO–TO splitting is from Born charges and ε∞ found by perturbation theory with r²SCAN.", "The optical frequencies at Γ are without the shift of the longitudinal modes.", "The sums over the modes are given whether or not the crystal survives to each temperature, and leave out anharmonicity and thermal expansion.", "An instability between the calculated wavevectors could be missed, as could a weak one to a uniform strain.", "The Debye temperature is that of a Debye spectrum with the same mean frequency, and can lie far from the usual one, which rests on the sound waves.", "The dispersion's lines are in the reciprocal axes of the conventional cell, and run from Γ up to the wave that doubles the primitive cell. A point with * is interpolated, which is least sure for the lowest branches, and can make a real mode imaginary. At ζ = 0 the longitudinal modes have their shift for that direction.", "Wavevectors q are in the reciprocal axes of the conventional cell.", "The remaining notes are on the crystal's structure and ground state.", "The gap in r²SCAN is typically 20 to 30% too narrow, by our tests."], "structure": {"cell": {"a": 6.986, "c": 16.975}, "sites": [["Ba", "6c", 0, 0, 0.216], ["Mg", "3a", 0, 0, 0], ["C", "18f", 0.0583, 0.2121, 0.5896], ["O", "18f", 0.0265, 0.7772, 0.0778], ["N", "18f", 0.0595, 0.219, 0.4101]], "relaxed_in": "r²SCAN", "starting_structure": "a measured one from the Crystallography Open Database"}, "values": {"has_imaginary_modes": false, "highest_frequency_cm-1": 1589, "optical_frequencies_at_gamma_cm-1": [85, 90, 90, 113, 132, 132, 157, 157, 180, 180, 185, 185, 192, 194, 228, 259, 259, 266, 277, 277, 294, 294, 337, 353, 482, 482, 482, 482, 617, 617, 617, 617, 725, 726, 751, 754, 801, 801, 809, 809, 831, 849, 998, 1001, 1140, 1140, 1141, 1141, 1250, 1251, 1410, 1410, 1429, 1429, 1483, 1483, 1486, 1486, 1549, 1569], "highest_longitudinal_frequency_at_gamma_cm-1": 1589, "frequencies_at_zone_boundary_cm-1": {"q = (1/2, 0, 1/2)": [52, 78, 81, 93, 100, 116, 118, 134, 136, 164, 174, 185, 189, 191, 201, 208, 208, 241, 246, 246, 270, 279, 294, 298, 312, 313, 346, 470, 475, 480, 487, 615, 618, 621, 621, 725, 731, 744, 744, 800, 803, 807, 810, 834, 848, 998, 1000, 1143, 1144, 1145, 1149, 1250, 1252, 1406, 1424, 1435, 1455, 1483, 1484, 1494, 1547, 1565, 1572], "q = (0, 0, 3/2)": [55, 55, 59, 59, 85, 97, 127, 127, 145, 145, 157, 164, 164, 187, 190, 207, 207, 208, 266, 266, 266, 270, 270, 298, 298, 346, 391, 481, 481, 484, 484, 617, 617, 618, 618, 724, 727, 752, 754, 802, 802, 808, 808, 843, 853, 998, 1001, 1139, 1139, 1142, 1142, 1249, 1253, 1403, 1403, 1440, 1440, 1468, 1468, 1500, 1500, 1554, 1572], "q = (0, 1/2, 1)": [70, 76, 84, 89, 99, 121, 129, 129, 138, 157, 161, 180, 189, 192, 194, 208, 224, 227, 243, 260, 269, 288, 290, 292, 314, 315, 337, 470, 474, 482, 483, 616, 618, 620, 622, 727, 728, 743, 745, 800, 803, 807, 810, 837, 848, 999, 999, 1141, 1145, 1146, 1147, 1249, 1252, 1408, 1419, 1428, 1465, 1476, 1507, 1513, 1518, 1559, 1562]}, "dispersion_cm-1": {"(ζ, 0, 0)": {"ζ = 0": [0, 0, 0, 85, 90, 90, 113, 132, 149, 157, 157, 180, 185, 185, 189, 192, 193, 228, 259, 263, 266, 277, 277, 294, 337, 342, 353, 482, 482, 482, 486, 617, 617, 617, 620, 725, 726, 751, 754, 801, 801, 809, 809, 831, 849, 998, 1001, 1140, 1141, 1141, 1149, 1250, 1251, 1410, 1410, 1429, 1447, 1483, 1486, 1486, 1549, 1569, 1589], "ζ = 3/4*": [65, 67, 80, 81, 92, 100, 120, 133, 145, 151, 156, 170, 176, 191, 197, 206, 215, 216, 253, 260, 272, 277, 284, 296, 305, 332, 367, 475, 479, 482, 483, 615, 617, 619, 620, 725, 728, 747, 749, 801, 802, 808, 809, 839, 849, 998, 1000, 1141, 1142, 1143, 1147, 1249, 1252, 1404, 1419, 1434, 1452, 1474, 1480, 1497, 1524, 1554, 1571], "ζ = 3/2": [70, 76, 84, 89, 99, 121, 129, 129, 138, 157, 161, 180, 189, 192, 194, 208, 224, 227, 243, 260, 269, 288, 290, 292, 314, 315, 337, 470, 474, 482, 483, 616, 618, 620, 622, 727, 728, 743, 745, 800, 803, 807, 810, 837, 848, 999, 999, 1141, 1145, 1146, 1147, 1249, 1252, 1408, 1419, 1428, 1465, 1476, 1507, 1513, 1518, 1559, 1562]}, "(ζ, ζ, 0)": {"ζ = 0": [0, 0, 0, 85, 90, 90, 113, 132, 149, 157, 157, 180, 185, 185, 189, 192, 193, 228, 259, 263, 266, 277, 277, 294, 337, 342, 353, 482, 482, 482, 486, 617, 617, 617, 620, 725, 726, 751, 754, 801, 801, 809, 809, 831, 849, 998, 1001, 1140, 1141, 1141, 1149, 1250, 1251, 1410, 1410, 1429, 1447, 1483, 1486, 1486, 1549, 1569, 1589], "ζ = 1/3*": [59, 77, 89, 98, 99, 115, 120, 139, 156, 172, 174, 178, 184, 187, 192, 210, 213, 230, 242, 262, 263, 285, 289, 297, 313, 317, 333, 475, 475, 479, 480, 617, 617, 620, 622, 724, 730, 743, 744, 800, 802, 808, 810, 835, 848, 998, 999, 1143, 1144, 1146, 1148, 1250, 1252, 1411, 1412, 1434, 1467, 1478, 1493, 1510, 1545, 1553, 1564], "ζ = 1/2": [70, 76, 84, 89, 99, 121, 129, 129, 138, 157, 161, 180, 189, 192, 194, 208, 224, 227, 243, 260, 269, 288, 290, 292, 314, 315, 337, 470, 474, 482, 483, 616, 618, 620, 622, 727, 728, 743, 745, 800, 803, 807, 810, 837, 848, 999, 999, 1141, 1145, 1146, 1147, 1249, 1252, 1408, 1419, 1428, 1465, 1476, 1507, 1513, 1518, 1559, 1562]}, "(0, 0, ζ)": {"ζ = 0": [0, 0, 0, 85, 90, 90, 132, 132, 157, 157, 160, 180, 180, 185, 185, 193, 194, 228, 259, 259, 267, 277, 277, 294, 294, 337, 399, 482, 482, 482, 482, 617, 617, 617, 617, 725, 726, 751, 754, 801, 801, 809, 809, 848, 849, 998, 1001, 1140, 1140, 1141, 1141, 1250, 1251, 1410, 1410, 1429, 1429, 1483, 1483, 1486, 1486, 1549, 1569], "ζ = 3/4*": [27, 27, 61, 82, 82, 86, 129, 129, 153, 153, 159, 164, 164, 187, 198, 203, 203, 216, 261, 261, 266, 274, 274, 296, 296, 341, 395, 481, 481, 484, 484, 617, 617, 617, 617, 725, 727, 751, 754, 801, 801, 808, 808, 845, 852, 998, 1001, 1140, 1140, 1142, 1142, 1249, 1252, 1405, 1405, 1435, 1435, 1473, 1473, 1495, 1495, 1551, 1571], "ζ = 3/2": [55, 55, 59, 59, 85, 97, 127, 127, 145, 145, 157, 164, 164, 187, 190, 207, 207, 208, 266, 266, 266, 270, 270, 298, 298, 346, 391, 481, 481, 484, 484, 617, 617, 618, 618, 724, 727, 752, 754, 802, 802, 808, 808, 843, 853, 998, 1001, 1139, 1139, 1142, 1142, 1249, 1253, 1403, 1403, 1440, 1440, 1468, 1468, 1500, 1500, 1554, 1572]}}, "density_of_states": {"bin_width_cm-1": 100, "percent_of_modes": [8, 16, 14, 5, 6, 0, 6, 6, 9, 3, 0, 6, 3, 0, 10, 6]}, "mean_frequency_cm-1": 657, "mean_frequency_by_element_cm-1": {"Ba": 98, "Mg": 290, "C": 986, "O": 517, "N": 716}, "debye_temperature_of_the_mean_frequency_K": 1260, "widest_gap_cm-1": 150, "branch_groups": [{"branches": 27, "range_cm-1": [0, 399], "kinetic_energy_percent": {"O": 31, "N": 25, "Ba": 22, "Mg": 11, "C": 10}}, {"branches": 4, "range_cm-1": [470, 487], "kinetic_energy_percent": {"O": 83, "N": 12}}, {"branches": 4, "range_cm-1": [615, 622], "kinetic_energy_percent": {"N": 44, "O": 32, "C": 24}}, {"branches": 2, "range_cm-1": [724, 731], "kinetic_energy_percent": {"O": 65, "C": 27}}, {"branches": 2, "range_cm-1": [743, 754], "kinetic_energy_percent": {"O": 44, "C": 33, "N": 22}}, {"branches": 4, "range_cm-1": [800, 810], "kinetic_energy_percent": {"C": 84}}, {"branches": 2, "range_cm-1": [831, 853], "kinetic_energy_percent": {"C": 65, "N": 32}}, {"branches": 2, "range_cm-1": [998, 1001], "kinetic_energy_percent": {"N": 97}}, {"branches": 4, "range_cm-1": [1139, 1149], "kinetic_energy_percent": {"N": 64, "O": 27}}, {"branches": 2, "range_cm-1": [1249, 1253], "kinetic_energy_percent": {"N": 53, "C": 47}}, {"branches": 10, "range_cm-1": [1403, 1589], "kinetic_energy_percent": {"C": 69, "N": 18, "O": 12}}], "zero_point_energy_meV_per_atom": 122.2, "vibrational_free_energy_meV_per_atom": {"50 K": 122, "100 K": 121, "200 K": 113, "298 K": 101, "600 K": 37, "1000 K": -95}, "vibrational_entropy_J_per_K_mol_atoms": {"50 K": 1.2, "100 K": 4.0, "200 K": 9.7, "298 K": 14.5, "600 K": 26.1, "1000 K": 36.9}, "isochoric_heat_capacity_J_per_K_mol_atoms": {"50 K": 2.5, "100 K": 6.1, "200 K": 10.5, "298 K": 13.6, "600 K": 19.5, "1000 K": 22.5}, "isochoric_specific_heat_at_298_K_J_per_g_K": 0.518, "mean_on_site_force_constant_N_per_m": {"Ba": 93, "Mg": 131, "C": 846, "O": 384, "N": 598}, "rms_displacement_along_one_axis_at_298_K_Å": {"Ba": 0.093, "Mg": 0.088, "C": 0.084, "O": 0.097, "N": 0.096}, "rms_displacement_along_one_axis_at_0_K_Å": {"Ba": 0.038, "Mg": 0.053, "C": 0.051, "O": 0.058, "N": 0.057}, "rms_displacement_by_axis_at_298_K_Å": {"Ba": {"c": 0.107, "perpendicular to c": 0.085}, "Mg": {"c": 0.095, "perpendicular to c": 0.084}, "C": {"c": 0.098, "perpendicular to c": 0.077}, "O": {"c": 0.117, "perpendicular to c": 0.085}, "N": {"c": 0.124, "perpendicular to c": 0.078}}}, "ground_state": {"method": "r²SCAN", "program": "dft", "energy_above_hull_meV_per_atom": 2, "magnetic_order": "none"}, "notes_on_the_results": {"notes": ["The zone's boundary is listed only where a wave doubles the cell. The softest mode there has 73% of its kinetic energy on Ba and 13% on O, and moves the atoms mostly along c. Ba moves furthest."]}, "run_times": {"this_property": ["r²SCAN single point (21 atoms, 4×4×4 k-mesh): 9 s on 4 vCPUs (AMD EPYC).", "r²SCAN single point, 101 runs: from 6 s (21 atoms, 4×4×4 k-mesh) to 23 s (42 atoms, 32 k-points) on 16 vCPUs, summing to 24 min.", "r²SCAN DFPT permittivity and Born charges with their ground state (21 atoms, 50 k-points, further k-points of its own for the field's response): 9 s on 16 vCPUs (AMD EPYC).", "phonopy, phonon spectrum and thermal properties from given force constants (21 atoms): 5 s on 4 vCPUs (AMD EPYC).", "phonopy, phonon density of states from given force constants (21 atoms): 3 s on 4 vCPUs (AMD EPYC).", "phonopy, phonon dispersion from given force constants (21 atoms): 2 s on 4 vCPUs (AMD EPYC).", "Together these used 6.5 vCPU-hours."]}}